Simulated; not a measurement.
{"formula": "CaMgInGa", "space_group": "F-43m", "property": "orbital make-up of the electronic states", "method": {"name": "r²SCAN, with Löwdin's projections of the states", "program": "our DFT code", "known_error": "In our tests on 61 crystals, our DFT code and VASP agreed within 0.05 eV on a centre and 1 point on a share nine times in ten, but another choice of orbitals often changes a share by 10 to 60% of itself, and typically moves a centre by 0.1 eV, or by 0.3 for an early metal's d and 0.7 for a metal's p."}, "notes": ["Our DFT code projects the states on free atoms' orbitals, made orthogonal by Löwdin's method, and our own script averages over energy, so counts and shares are approximate.", "A shell's centre is the mean energy of the middle 80% of its filled states, over all its element's atoms, and its marks are the means around their 10% and 90% points. Its count includes its share of the bonds, so a formally empty shell has one too.", "Energies are from the Fermi level, and states are counted down to −17 eV. A shell may have gaps between its marks, so its centre is a mean and needn't be a level. Weight in a distant band can pull a mark far out, and the centre too.", "Densities of states are of both spins, and are converged to about 5%, except beside narrow peaks and in dips. Those at the Fermi level are averaged over about 0.1 eV, so beside a steep edge they take in its tail.", "The rest of the states lies in shells that aren't named, such as most elements' outer s, or in no orbital, as between the atoms. Most metals' empty p shells aren't projected on, so their neighbours' counts and shares take in part of that weight.", "The empty d shell of Ca is projected on for the shares, and not for the counts.", "The d shell of Ca is wide enough to take in part of the neighbours' states, so its weight at the Fermi level can be too high.", "These states are calculated without spin–orbit coupling, which would split In 5p."], "caution": "Some of these results are doubtful; see the notes after them.", "structure": {"cell": {"a": 7.192}, "sites": [["Ca", "4a", 0, 0, 0], ["Mg", "4b", 0.5, 0.5, 0.5], ["In", "4c", 0.25, 0.25, 0.25], ["Ga", "4d", 0.75, 0.75, 0.75]], "relaxed_in": "r²SCAN", "starting_structure": "a calculated one from the Alexandria database"}, "values": {"filled_shells": {"In 5s": {"electrons_per_atom": 1.5, "centre_eV": -5.48, "lower_mark_eV": -7.6, "upper_mark_eV": -1.9}, "In 5p": {"electrons_per_atom": 2.8, "centre_eV": -2.23, "lower_mark_eV": -5.9, "upper_mark_eV": -0.5}, "Ga 4s": {"electrons_per_atom": 1.6, "centre_eV": -5.8, "lower_mark_eV": -7.7, "upper_mark_eV": -1.7}, "Ga 4p": {"electrons_per_atom": 2.6, "centre_eV": -2.32, "lower_mark_eV": -5.6, "upper_mark_eV": -0.7}}, "states_at_the_fermi_level_per_eV_per_atom": 0.22, "mean_states_per_eV_per_atom_in_ranges_from_the_fermi_level": {"−1.5 to 0 eV": 0.4, "−0.3 to 0 eV": 0.28, "0 to 0.3 eV": 0.27, "0 to 1.5 eV": 0.4}, "shares_at_the_fermi_level_percent": {"In 5p": 33, "Ga 4p": 25, "Ca 3d": 21, "Ga 4s": 8, "In 5s": 4, "the rest": 8}, "states_at_the_fermi_level_per_eV_per_atom_of_its_element": {"Ca 3d": 0.18, "In 5s": 0.038, "In 5p": 0.28, "Ga 4s": 0.069, "Ga 4p": 0.22}}, "ground_state": {"method": "r²SCAN", "program": "our DFT code", "energy_above_hull_meV_per_atom": 112, "magnetic_order": "none"}, "notes_on_the_results": {"notes": ["Averaged over about 0.1 eV, the curve that gives the ranges' means has 0.096 at its own Fermi level, so the figures at the Fermi level depend much on how the states are smeared and sampled.", "Within 1.5 eV of the Fermi level the density of states, per eV and atom and averaged over about 0.1 eV, is highest (0.55) at −1.35 eV. It stays above half of that from −2.83 to −0.18 eV, which reaches beyond those 1.5 eV. Within 1.5 eV of the Fermi level it is lowest (0.096) at the Fermi level."]}, "run_times": {"this_property": ["Our DFT code, r²SCAN single point with density of states, 2 runs (4 atoms, 7×7×7 k-mesh, 16×16×16 k-mesh for the density of states): 17 to 18 s each on 4 vCPUs (AMD EPYC).", "Of these, the runs added for the analysis of the shells (methods run: r²SCAN) used 68 vCPU-seconds.", "Of these, the runs added for the analysis of the Fermi level (methods run: r²SCAN) used 72 vCPU-seconds.", "A calculation may also rest on runs that weren't added for it."]}}